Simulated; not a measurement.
{"formula": "Rb4Pb9", "space_group": "P2_1/m", "property": "band gap", "method": {"name": "HSE06, without phonons or spin–orbit coupling, but for the values that name the coupling", "program": "dft", "known_error": "In our tests on 27 semiconductors to which it gave under 1 eV, HSE06 missed the measured gap by 0.2 eV on average."}, "notes": ["The change that spin–orbit coupling makes to the gap is from HSE06 made self-consistent with it.", "In our tests on 16 gaps under 4 eV, HSE06 with the coupling was 0.2 eV narrower than measured on average, and it can be 1 eV narrower in an ionic crystal.", "Coordinates of k are in the reciprocal axes of the conventional cell."], "caution": "The crystal's structure or ground state is in some doubt; see the notes after the results.", "values": {"band_gap_eV": 0.6, "gap_type": "direct", "valence_top_at": "zone-boundary point k = (0.5, 0, −0.5)", "conduction_bottom_at": "zone-boundary point k = (0.5, 0, −0.5)", "least_direct_gap_eV": 0.6, "band_gap_with_spin_orbit_eV": 0.69, "gap_type_with_spin_orbit": "indirect, but nearly direct", "least_direct_gap_with_spin_orbit_eV": 0.71}, "structure": {"cell": {"a": 9.954, "b": 13.725, "c": 16.587, "beta": 102.84}, "sites": [["Rb", "2e", 0.1279, 0.25, 0.2049], ["Rb", "2e", 0.2619, 0.25, 0.5666], ["Rb", "4f", 0.0509, -0.0018, 0.3661], ["Rb", "4f", 0.3244, 0.5992, 0.9059], ["Rb", "4f", 0.378, 0.5735, 0.2159], ["Pb", "2e", 0.4392, 0.25, 0.9243], ["Pb", "2e", 0.5164, 0.25, 0.2505], ["Pb", "2e", 0.8326, 0.25, 0.3144], ["Pb", "2e", 0.8612, 0.25, 0.5048], ["Pb", "2e", 0.9526, 0.25, 0.9713], ["Pb", "2e", 0.948, 0.25, 0.7599], ["Pb", "4f", 0.0101, 0.065, 0.8773], ["Pb", "4f", 0.237, 0.1369, 0.7848], ["Pb", "4f", 0.2498, 0.136, 0.0211], ["Pb", "4f", 0.3076, 0.5702, 0.6209], ["Pb", "4f", 0.3923, 0.1333, 0.3799], ["Pb", "4f", 0.3883, 0.6345, 0.4545]], "relaxed_in": "r²SCAN", "starting_structure": "a measured one from the Crystallography Open Database"}, "ground_state": {"method": "r²SCAN", "program": "dft", "energy_above_hull_meV_per_atom": 0, "band_gap_eV": 0.56, "band_gap_with_spin_orbit_eV": 0.62, "magnetic_order": "none"}, "notes_on_the_results": {"notes": ["The conduction bands are as low at a point near k = (0.26, 0, 0.11), to within 0.01 eV.", "The coupling changes the ground state's gap by at most a third, and on average narrows its direct gaps by under a third of the least one, so the bands are taken not to be inverted by it.", "The remaining notes are on the crystal's structure and ground state.", "Its volume ends 6% larger than in the measured structure from which it began, which is beyond the usual error.", "The ground state's band edges weren't searched for again with spin–orbit coupling, so its gap with that may be too wide."]}, "run_times": {"this_property": ["HSE06 single point with band energies, 2 runs (52 atoms, bands at 3 k-points): 2.4 min (2 k-points) and 3.6 min (6 k-points) on 32 vCPUs (Intel Xeon).", "HSE06+SOC single point with band energies (52 atoms, 6 k-points, bands at 2 k-points): 29 min on 32 vCPUs (Intel Xeon).", "Together these used 19 vCPU-hours."]}}